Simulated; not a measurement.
{"formula": "Ce3Pt3InSn2", "space_group": "Amm2", "property": "relaxed structure and formation energy", "method": {"name": "r²SCAN", "program": "our DFT code", "known_error": "On alloys and other crystals with few anions or none in our tests, it missed measured formation enthalpies by 0.05 eV per atom and volumes by 1.5% on average. Its competing phases and elements may have used any of our builds. Put on one zero, their energies agreed within 0.13 meV per atom in nine of ten, but about one magnetic run in fifty ended in another state."}, "notes": ["A learned potential took the relaxation's first steps, and DFT finished it. No distortion of lower symmetry was looked for, except any that an order of spins or orbitals brings, so the crystal may be unstable against one.", "The values with spin–orbit coupling rest on a further run, with no atom moved and the spins started along c. All the others leave it out. In our tests on six compounds, our DFT code and VASP differed by 0.01 eV per atom on average in the coupling's effect on the formation energy.", "The hull is built from a list of measured and predicted phases of these elements, in the same method. Most of those were relaxed by a learned potential and then loosely by DFT, which in a few left the potential's cell as it was.", "In our tests the cohesive energies of 22 transition metals missed by 0.4 eV per atom on average, and a compound carries its elements' errors in proportion.", "The states at the Fermi level are averaged over about 0.1 eV.", "A label such as Ce1 counts that element's sites, in the structure's order.", "The formation energy is relative to fcc Ce, fcc Pt, tetragonal In and grey Sn.", "Our list of phases has no other structure of this formula, so none was compared.", "r²SCAN leaves the 4f electron of trivalent Ce at the Fermi level, which can make an insulator a metal. A partly filled 4f shell has several states in r²SCAN, and a calculation can end in one that is up to 0.1 eV per atom above the lowest. r²SCAN puts grey tin, the reference for Sn, about 0.1 eV per atom too far below white tin, the metal (against the real difference in Mehl et al., arXiv:2010.07168). So a metal's formation energy can be about 0.1 eV too high for each Sn atom, as our fit to measured intermetallics also finds, with a wide scatter. That changes its energy above the hull only where elemental Sn is a competing phase.", "r²SCAN can give a metal moments that are too large, or that the real one lacks, and can choose the wrong order.", "The moment on Ce is the spin alone, without the orbital moment, which opposes the spin and is usually larger."], "caution": "Some of these results are doubtful; see the notes after them.", "structure": {"cell": {"a": 4.156, "b": 13.166, "c": 7.608}, "sites": [["Ce", "2a", 0, 0, 0], ["Ce", "4d", 0, 0.2069, 0.375], ["Pt", "2a", 0, 0, 0.5884], ["Pt", "4e", 0.5, 0.1664, 0.0827], ["In", "2b", 0.5, 0, 0.3339], ["Sn", "4e", 0.5, 0.1248, 0.7062]], "relaxed_in": "r²SCAN", "before_relaxation": {"source": "a calculated one from the Open Quantum Materials Database", "space_group": "Amm2", "cell": {"a": 4.2, "b": 13.326, "c": 7.718}, "sites": [["Ce", "2a", 0, 0, 0], ["Ce", "4d", 0, 0.2071, 0.3763], ["Pt", "2a", 0, 0, 0.5891], ["Pt", "4e", 0.5, 0.1668, 0.0845], ["In", "2b", 0.5, 0, 0.3351], ["Sn", "4e", 0.5, 0.1243, 0.7072]]}}, "values": {"formation_energy_eV_per_atom": -1.114, "energy_above_hull_meV_per_atom": 0, "cohesive_energy_eV_per_atom": 5.32, "band_gap_eV": 0.0, "states_at_fermi_level_per_eV_per_atom": 0.79, "unenhanced_sommerfeld_coefficient_mJ_per_K2_per_mol_of_atoms": 1.86, "density_g_per_cm3": 10.83, "volume_Å3_per_atom": 23.13, "magnetic_order": "antiferromagnetic", "kind_of_order_is_decided_in_this_method": false, "net_moment_μB_per_formula_unit": 0.0, "formation_energy_with_spin_orbit_eV_per_atom": -1.097, "band_gap_with_spin_orbit_eV": 0.0, "states_at_fermi_level_with_spin_orbit_per_eV_per_atom": 0.99, "dimensions_of_bonding": 3, "is_polar": true, "nearest_neighbours_Å": {"Pt–Sn": 2.8, "Pt–In": 2.84, "Ce–Pt": 3.08}, "neighbours": {"Ce1": "5 Pt (4 at 3.08 and 1 at 3.13 Å), 2 In at 3.28 Å, 4 Sn at 3.47 Å and 4 Ce (2 at 3.94 and 2 at 3.97 Å)", "Ce2": "5 Pt (2 at 3.09, 2 at 3.10 and 1 at 3.17 Å), 4 Sn (2 at 3.30 and 2 at 3.44 Å), 2 In at 3.44 Å and 4 Ce (1 at 3.94 and 3 at 3.97 Å)", "Pt1": "4 Sn at 2.80 Å, 2 In at 2.84 Å and 3 Ce (1 at 3.13 and 2 at 3.17 Å)", "Pt2": "2 Sn at 2.90 and 2.92 Å, 1 In at 2.91 Å and 6 Ce (2 at 3.08, 2 at 3.09 and 2 at 3.10 Å)", "In": "4 Pt (2 at 2.84 and 2 at 2.91 Å), 2 Sn at 3.27 Å and 6 Ce (2 at 3.28 and 4 at 3.44 Å)", "Sn": "4 Pt (2 at 2.80, 1 at 2.90 and 1 at 2.92 Å), 1 In at 3.27 Å, 1 Sn at 3.29 Å and 6 Ce (2 at 3.30, 2 at 3.44 and 2 at 3.47 Å)"}, "lowest_mixture_of_other_formulas": [{"formula": "CePtSn", "space_group": "P-62m", "share_of_atoms": 0.5, "formation_energy_eV_per_atom": -1.117, "structure_is_from": "the Materials Project"}, {"formula": "Ce3Pt3In2Sn", "space_group": "Amm2", "share_of_atoms": 0.5, "formation_energy_eV_per_atom": -1.088, "structure_is_from": "OQMD"}], "energy_above_that_mixture_meV_per_atom": -12}, "notes_on_the_results": {"notes": ["The relaxed crystal is itself among the listed phases, one from OQMD.", "The magnetic order is undecided, since the lowest states are too close to rank with confidence.", "Spin–orbit coupling's change in the states at the Fermi level is so large that it may come from a sharp peak in the density of states, and is then unreliable."]}, "run_times": {"relaxation_and_ground_state": ["The learned potential PET-MAD, first guess at the structure, which DFT may not use (9 atoms): 12 s on 4 vCPUs (AMD EPYC).", "Our DFT code, r²SCAN single point, 8 runs (9 atoms): from 10 s (150 k-points, light settings) to 31 s (150 k-points, spin-polarised, light settings) on 4 vCPUs (AMD EPYC), summing to 2.7 min.", "Our DFT code, r²SCAN single point, 9 runs (spin-polarised): from 12 s (18 atoms, 75 k-points, light settings) to 1.9 min (9 atoms, 432 k-points) on 16 vCPUs, summing to 5.6 min.", "Our DFT code, r²SCAN relaxation (9 atoms, 180 k-points, spin-polarised, 6 steps): 22 s on 16 vCPUs (AMD EPYC).", "Our DFT code, r²SCAN single point, 3 runs (18 atoms, spin-polarised, light settings): from 50 s to 97 s (both of those: 90 k-points) on 16 vCPUs, summing to 3.4 min.", "Our DFT code, r²SCAN single point with band energies (18 atoms, 240 k-points, bands at 102 k-points, spin-polarised): 70 s on 16 vCPUs (AMD EPYC).", "Our DFT code, r²SCAN single point with density of states (18 atoms, 48 k-points, 384-point k-mesh for the density of states, spin-polarised): 72 s on 16 vCPUs (AMD EPYC).", "Our DFT code, r²SCAN+SOC single point with density of states (18 atoms, 48 k-points, 384-point k-mesh for the density of states): 2.5 min on 16 vCPUs (Intel Xeon).", "Together these used 4.0 vCPU-hours."]}}